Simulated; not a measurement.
{"material": "amorphous SiO₂/largely crystalline HfO₂ with an oxide layer of 75% Tb and 25% Ti", "family": "dipole layers between amorphous silica and largely crystalline hafnia", "design": {"dopant": "Ti", "codopant": "Tb", "share": 75}, "added_cations_1e14_per_cm2": {"Tb": 5.44, "Ti": 1.81}, "method": "Learned potentials made this structure. NEP89 quenched the two films, and PET-MAD relaxed them, and then, with every mass set to 25 u, melted the middle of the stack at 5000 K, held it at 3200 K for 4.5 ps, cooled it to 1400 K in 9 ps and then to 100 K, and relaxed it. r²SCAN in our DFT code at 500 eV (PAW, Γ point, dipole correction) then relaxed it for up to 12 steps, towards 0.12 eV/Å. Atoms tagged 0 stayed where the potentials put them, and those tagged 2 moved as one body. The undoped stacks' and crystalline oxides' values were calculated beforehand in our DFT code, with the same PAW files. A threshold shift is the vacuum step of a blank, which is the same stack with a layer of HfO₂, less this stack's. The learned potential is poor for open 4f shells, so it melted Y in place of Tb, and only the DFT relaxation tells the two apart. There Tb is trivalent, with its 4f electrons held in the core, so their levels are left out of the gap.", "check_against_measurements": "This method missed its check: for six elements, differences between mean shifts were 0.32 V off, where 0.25 was allowed and predicting no change gives 0.44. That supports a large change's direction, and not its size. The other quantities are unchecked. No measured shift was compared for Tb. Measured with Ti alone, in other stacks: about +0.25 V for 1 nm of its oxide (Maeng et al., Applied Physics Letters 96, 082905, 2010).", "limits": "There is no silicon channel, gate metal or fixed charge, and the layer was put at the interface by hand. The potentials have no explicit long-range electrostatics. PET-MAD's energies favour large dipoles more than r²SCAN's do, so it probably exaggerates differences between layers. The slab's free faces can set its gap. The melt's height is fixed by an assumed volume for each oxide, which the added thickness mostly repeats.", "note": "This is one small glass. Its step scatters from glass to glass by 0.6 to 1.2 V, depending on the layer, so only the mean of many is a prediction. A state's shares are as our DFT code divides it among the atoms, and another division would give other shares.", "caution": "Some of these results are doubtful; see the notes after them.", "zero_of_the_shifts": "The blank only adds HfO₂ to HfO₂, which should shift nothing, yet its vacuum step lies 0.26 ± 0.05 V from that of the stack with no layer, for an unknown cause. So the zero of these shifts is unsure by about that much, and those from the blank were mostly more negative than the measured ones. This layer's mean shift is negative from the blank and positive from the stack with no layer, so the calculation doesn't show which way it moves a threshold.", "threshold_shift_of_all_cells_V": {"mean": -0.257, "standard_error": 0.068, "cells": 128, "mean_from_the_stack_with_no_layer": 0.008}, "r2SCAN": {"vacuum_step_hafnia_less_silica_eV": -1.437, "slab_gap_eV": 3.141, "highest_filled_state_shares": {"O": 0.95, "Si": 0.05, "Hf": 0.0, "Tb": 0.01, "Ti": 0.0}, "lowest_empty_state_shares": {"O": 0.21, "Si": 0.0, "Hf": 0.02, "Tb": 0.01, "Ti": 0.75}, "threshold_shift_V": -0.469, "largest_force_left_eV_per_angstrom": 0.09, "dopants": {"Tb": {"effective_coordination_number": 5.09, "oxygen_bond_angstrom": 2.242, "share_of_its_oxygens_on_Si": 0.43, "share_of_its_oxygens_on_Hf": 0.57}, "Ti": {"effective_coordination_number": 4.49, "oxygen_bond_angstrom": 1.865, "share_of_its_oxygens_on_Si": 0.33, "share_of_its_oxygens_on_Hf": 0.56}}, "Si_O_Si_bridges": 42, "oxygens_on_one_Si": 12, "O_O_bonds": 0}, "structure_from_the_learned_potentials": {"cell_angstrom": [10.5, 10.5, 29.0], "elements": "O O O O O Si O Si O O O O Si O Si O Si O Si O O O O Si O Si Si Si O Si O O O Si O Si Si O Si Si O O Si O O Si O Si O O O O O O O Si Si O O O O Si O O O O O O Si O O Si O Hf O O O O Hf Hf O O Hf O O Hf O O Hf O Hf O O O O O Hf O Hf O O O O O O O Hf O O O Hf Hf Hf O O Hf O Hf Hf O O O Hf Hf Hf O O O O O O Hf Hf Hf O O Hf O O O O O O Hf Tb O O Ti Tb Tb O O O O O Tb O Tb Ti O O O Tb O O", "tags": "000101110101011001100000000101101110000000101101110011000101111110111101122221211211221121212222121122221221211221121212221111222112111211111212111111111111111111111", "positions_angstrom": [[1.98, 3.914, 7.915], [7.871, 2.614, 8.033], [5.545, 5.747, 6.537], [3.401, 8.392, 9.238], [4.013, 0.08, 5.956], [3.158, 10.426, 12.175], [5.566, 5.038, 10.538], [2.151, 4.794, 11.293], [9.98, 6.447, 5.155], [1.52, 4.003, 12.519], [4.756, 4.007, 8.304], [7.305, 9.103, 14.635], [0.583, 4.335, 8.644], [5.557, 7.705, 10.506], [2.575, 7.476, 12.761], [0.914, 9.46, 8.894], [7.845, 2.907, 6.418], [3.228, 3.883, 10.486], [2.513, 9.836, 9.215], [8.814, 4.104, 5.896], [8.344, 1.584, 5.582], [6.611, 7.559, 8.214], [1.002, 4.284, 5.501], [5.262, 9.753, 6.573], [1.362, 9.98, 6.38], [8.335, 0.04, 6.104], [10.143, 5.045, 5.995], [8.327, 10.33, 11.038], [5.351, 8.254, 5.949], [7.695, 5.989, 13.431], [3.236, 7.127, 14.256], [2.798, 0.661, 8.208], [2.955, 6.141, 11.807], [6.385, 6.358, 10.991], [4.637, 0.777, 12.276], [9.176, 7.733, 5.793], [5.084, 4.227, 6.735], [10.095, 8.07, 7.09], [2.203, 3.553, 6.327], [0.196, 9.522, 7.445], [6.27, 3.27, 6.167], [4.989, 9.603, 8.16], [8.339, 10.37, 14.297], [9.394, 0.018, 7.36], [8.996, 1.0, 10.093], [4.722, 3.841, 9.892], [2.123, 1.965, 6.022], [5.86, 1.352, 11.346], [6.708, 0.112, 10.77], [6.784, 2.162, 12.468], [6.756, 10.362, 6.444], [8.835, 9.25, 5.176], [6.236, 6.375, 12.676], [3.418, 8.853, 12.42], [10.26, 2.956, 8.817], [2.582, 0.539, 6.609], [6.294, 7.138, 6.666], [1.033, 7.703, 12.496], [7.734, 7.048, 5.985], [7.814, 4.391, 13.179], [8.328, 3.341, 10.698], [8.238, 3.073, 12.33], [7.919, 6.246, 10.681], [8.942, 7.756, 16.353], [2.68, 0.055, 10.635], [10.331, 5.324, 7.598], [5.357, 2.38, 10.233], [0.932, 5.116, 10.097], [8.818, 2.455, 9.398], [8.486, 10.459, 12.686], [3.7, 4.014, 5.918], [5.133, 8.26, 9.06], [6.759, 10.176, 17.834], [1.734, 7.409, 22.317], [5.231, 0.726, 23.845], [10.483, 1.039, 22.019], [5.23, 3.533, 23.783], [3.427, 2.104, 18.344], [8.734, 2.159, 22.312], [5.268, 1.003, 18.365], [2.64, 4.516, 17.94], [1.731, 0.726, 23.84], [3.351, 3.638, 19.751], [9.746, 10.096, 15.08], [5.235, 8.786, 23.791], [5.234, 7.41, 22.322], [4.106, 3.524, 14.54], [8.774, 10.149, 19.511], [3.484, 10.075, 23.417], [1.785, 10.155, 19.544], [10.485, 10.077, 23.415], [4.958, 4.845, 19.613], [3.483, 1.04, 22.025], [8.734, 5.974, 23.842], [5.229, 5.972, 23.845], [6.987, 8.818, 21.84], [3.657, 8.82, 15.935], [10.483, 6.292, 22.023], [1.559, 1.208, 18.078], [3.425, 7.261, 18.205], [1.732, 5.973, 23.838], [3.483, 6.293, 22.022], [1.73, 3.533, 23.778], [6.983, 6.294, 22.03], [4.84, 5.001, 16.675], [3.477, 3.563, 21.828], [10.481, 4.822, 23.407], [5.29, 7.6, 20.051], [10.483, 8.813, 21.837], [1.762, 4.911, 20.26], [0.049, 3.567, 19.731], [3.479, 4.823, 23.409], [5.232, 2.159, 22.316], [7.118, 6.176, 14.983], [3.748, 9.916, 17.722], [6.984, 10.076, 23.421], [5.172, 2.347, 20.163], [1.732, 2.158, 22.309], [6.969, 9.015, 19.591], [1.736, 8.784, 23.786], [8.732, 3.535, 23.781], [10.478, 3.564, 21.824], [3.595, 3.281, 16.476], [5.335, 6.255, 18.197], [0.02, 9.1, 19.679], [0.3, 7.741, 18.15], [6.981, 3.567, 21.83], [6.983, 1.044, 22.031], [8.735, 8.785, 23.794], [10.408, 5.103, 18.469], [5.207, 10.117, 19.906], [6.981, 4.824, 23.414], [6.813, 3.608, 19.711], [3.536, 8.881, 19.595], [8.75, 7.657, 20.125], [8.738, 0.727, 23.842], [1.684, 6.19, 18.729], [1.644, 2.306, 20.094], [6.899, 7.643, 17.96], [4.379, 10.192, 14.888], [8.703, 2.924, 20.217], [3.492, 8.817, 21.835], [0.091, 10.236, 17.596], [8.734, 7.412, 22.323], [8.538, 0.941, 17.554], [5.054, 1.923, 16.509], [7.631, 1.092, 15.115], [7.117, 7.853, 15.876], [8.834, 6.535, 18.242], [1.062, 2.359, 13.786], [8.894, 8.942, 10.597], [10.369, 2.234, 18.193], [7.199, 5.142, 18.527], [2.156, 0.728, 13.108], [6.955, 2.227, 18.307], [5.469, 1.48, 14.467], [1.648, 8.622, 15.826], [4.834, 5.689, 14.564], [0.003, 8.892, 16.307], [5.237, 7.544, 16.101], [9.534, 2.453, 13.011], [8.964, 6.863, 13.19], [9.814, 7.177, 11.252], [1.777, 7.66, 20.219], [1.881, 2.13, 16.16]]}, "structure_after_r2SCAN": {"cell_angstrom": [10.5, 10.5, 29.0], "elements": "O O O O O Si O Si O O O O Si O Si O Si O Si O O O O Si O Si Si Si O Si O O O Si O Si Si O Si Si O O Si O O Si O Si O O O O O O O Si Si O O O O Si O O O O O O Si O O Si O Hf O O O O Hf Hf O O Hf O O Hf O O Hf O Hf O O O O O Hf O Hf O O O O O O O Hf O O O Hf Hf Hf O O Hf O Hf Hf O O O Hf Hf Hf O O O O O O Hf Hf Hf O O Hf O O O O O O Hf Tb O O Ti Tb Tb O O O O O Tb O Tb Ti O O O Tb O O", "tags": "000101110101011001100000000101101110000000101101110011000101111110111101122221211211221121212222121122221221211221121212221111222112111211111212111111111111111111111", "positions_angstrom": [[1.98, 3.914, 7.915], [7.871, 2.614, 8.033], [5.545, 5.747, 6.537], [3.372, 8.358, 9.139], [4.013, 0.08, 5.956], [3.126, 10.265, 12.092], [5.458, 4.837, 10.646], [2.064, 4.68, 11.264], [9.98, 6.447, 5.155], [1.341, 3.89, 12.427], [4.756, 4.007, 8.304], [7.07, 9.099, 14.225], [0.583, 4.335, 8.644], [5.412, 7.524, 10.414], [2.423, 7.365, 12.636], [0.914, 9.46, 8.894], [7.845, 2.907, 6.418], [3.116, 3.761, 10.441], [2.505, 9.804, 9.163], [8.814, 4.104, 5.896], [8.344, 1.584, 5.582], [6.611, 7.559, 8.214], [1.002, 4.284, 5.501], [5.262, 9.753, 6.573], [1.362, 9.98, 6.38], [8.335, 0.04, 6.104], [10.143, 5.045, 5.995], [8.273, 10.236, 10.778], [5.351, 8.254, 5.949], [7.598, 5.879, 13.351], [2.948, 7.044, 14.174], [2.798, 0.661, 8.208], [2.922, 5.969, 11.842], [6.277, 6.214, 10.896], [4.64, 0.514, 12.072], [9.176, 7.733, 5.793], [5.084, 4.227, 6.735], [10.095, 8.07, 7.09], [2.203, 3.553, 6.327], [0.196, 9.522, 7.445], [6.27, 3.27, 6.167], [4.989, 9.603, 8.16], [8.112, 10.372, 13.991], [9.394, 0.018, 7.36], [8.998, 0.954, 9.969], [4.618, 3.718, 9.862], [2.123, 1.965, 6.022], [5.788, 1.183, 11.121], [6.663, 0.012, 10.459], [6.647, 2.037, 12.252], [6.756, 10.362, 6.444], [8.835, 9.25, 5.176], [6.191, 6.358, 12.564], [3.339, 8.678, 12.285], [10.26, 2.956, 8.817], [2.582, 0.539, 6.609], [6.294, 7.138, 6.666], [0.923, 7.592, 12.236], [7.734, 7.048, 5.985], [7.559, 4.267, 13.116], [8.285, 3.294, 10.651], [8.065, 2.98, 12.25], [7.784, 6.103, 10.488], [8.617, 7.928, 16.022], [2.612, -0.013, 10.59], [10.331, 5.324, 7.598], [5.189, 2.214, 10.07], [0.897, 5.122, 10.077], [8.82, 2.437, 9.362], [8.379, 10.4, 12.407], [3.7, 4.014, 5.918], [5.104, 8.22, 9.004], [6.418, 10.156, 17.435], [1.394, 7.406, 21.891], [4.891, 0.723, 23.419], [10.143, 1.036, 21.592], [4.89, 3.53, 23.357], [3.12, 2.118, 17.978], [8.394, 2.156, 21.886], [4.95, 0.993, 18.013], [2.332, 4.526, 17.52], [1.391, 0.723, 23.414], [3.029, 3.656, 19.344], [9.509, 10.195, 14.806], [4.895, 8.783, 23.365], [4.895, 7.407, 21.895], [3.869, 3.448, 14.183], [8.439, 10.124, 19.111], [3.144, 10.072, 22.99], [1.454, 10.141, 19.232], [10.145, 10.074, 22.988], [4.633, 4.837, 19.202], [3.143, 1.037, 21.599], [8.394, 5.97, 23.416], [4.889, 5.969, 23.418], [6.648, 8.815, 21.414], [3.365, 8.721, 15.67], [10.143, 6.289, 21.597], [1.283, 1.178, 17.757], [3.105, 7.296, 17.741], [1.392, 5.97, 23.412], [3.143, 6.29, 21.596], [1.39, 3.53, 23.351], [6.643, 6.291, 21.603], [4.568, 4.939, 16.306], [3.137, 3.56, 21.401], [10.141, 4.819, 22.981], [4.942, 7.573, 19.636], [10.143, 8.81, 21.41], [1.432, 4.907, 19.839], [-0.285, 3.556, 19.291], [3.139, 4.82, 22.983], [4.892, 2.155, 21.89], [6.993, 6.151, 14.871], [3.365, 9.958, 17.398], [6.645, 10.073, 22.995], [4.854, 2.345, 19.76], [1.392, 2.155, 21.883], [6.656, 9.006, 19.193], [1.397, 8.781, 23.36], [8.392, 3.531, 23.355], [10.138, 3.561, 21.398], [3.313, 3.262, 16.102], [5.042, 6.252, 17.797], [-0.31, 9.07, 19.263], [0.019, 7.723, 17.705], [6.641, 3.564, 21.404], [6.644, 1.041, 21.605], [8.395, 8.782, 23.368], [10.106, 5.086, 18.025], [4.887, 10.095, 19.537], [6.642, 4.82, 22.988], [6.49, 3.599, 19.29], [3.2, 8.878, 19.208], [8.446, 7.623, 19.688], [8.398, 0.724, 23.416], [1.369, 6.172, 18.3], [1.314, 2.302, 19.681], [6.585, 7.655, 17.593], [4.24, 10.033, 14.669], [8.376, 2.917, 19.789], [3.152, 8.813, 21.409], [-0.196, 10.218, 17.3], [8.395, 7.409, 21.896], [8.234, 0.924, 17.113], [4.738, 1.891, 16.178], [7.357, 1.058, 14.826], [6.795, 7.934, 15.55], [8.521, 6.515, 17.759], [0.89, 2.167, 13.627], [8.832, 8.843, 10.347], [10.078, 2.221, 17.776], [6.875, 5.148, 18.133], [2.196, 0.6, 13.064], [6.645, 2.213, 17.906], [5.209, 1.399, 14.175], [1.373, 8.748, 15.414], [4.622, 5.605, 14.2], [-0.254, 8.92, 15.981], [4.98, 7.461, 15.765], [9.317, 2.342, 12.979], [8.926, 6.629, 13.021], [9.7, 7.029, 11.021], [1.446, 7.632, 19.794], [1.602, 2.086, 15.825]]}, "notes_on_the_results": {"known_limit": "Where our DFT code holds a lanthanide's 4f shell in the core, it uses pslibrary's PAW files with an added f projector. That projector was set by agreement with VASP, so a repeat in VASP isn't wholly independent. "}, "run_times": ["melt and quench of 2 cells with the learned potential PET-MAD, 64 runs (165 atoms): 2,053 to 5,616 s each on 4 vCPUs (AMD EPYC, Intel Xeon).", "r²SCAN relaxation in our DFT code, 128 runs (165 atoms): 130 to 933 s each on 16 vCPUs (AMD EPYC, Intel Xeon).", "HSE06 single point in our DFT code, 4 runs (165 atoms): 661 to 766 s each on 16 vCPUs (AMD EPYC)."]}